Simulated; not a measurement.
{"formula": "BaIr2O6", "space_group": "P-31m", "property": "core-level shift in X-ray photoemission", "of": {"line": "O 1s", "reference": "IrO₂, in space group 136"}, "method": {"name": "r²SCAN without spin–orbit coupling, with a core electron lifted to the Fermi level on one atom in a supercell of 54 atoms, and the valence electrons relaxed (ΔSCF). Our own script subtracts the reference crystal's result", "program": "VASP 6.6.1", "known_error": "Our only tests on magnets were ten lines of Fe, Co, Ni, NiO, Co₃Sn₂S₂, CuBi₂O₄ and VN (to which r²SCAN gives moments), of which divalent Cu's lay 1.5 eV below the measured one, and the others from 0.7 below to 0.4 above, while in ionic oxides without moments most lines were about 1 eV too high."}, "notes": ["The spins were started in the crystal's antiferromagnetic order. The reference, IrO₂, is calculated with no moments allowed, so any shift includes what the moments themselves do.", "A positive shift is a higher binding energy than the reference's. The initial-state part is from the level's depth in the ground state, and the screening part is positive where the hole is screened less well than in the reference. Satellites, vibrations and surfaces are left out.", "The level's depth is from the crystal's own cell, and the screening part from two runs of the supercell with the same settings, with the hole and without. There the hole's atom is a species of its own, and the others may have softer PAW files.", "The reference was calculated at its measured structure.", "The remaining notes are on the crystal's structure and ground state.", "Without a U, r²SCAN can turn an insulating oxide or halide with moments into a metal.", "r²SCAN can give a metal moments that are too large, or that the real one lacks, and can choose the wrong order."], "caution": "Some of these results are doubtful; see the notes after them.", "structure": {"cell": {"a": 5.315, "c": 5.555}, "sites": [["Ba", "1a", 0, 0, 0], ["Ir", "2d", "1/3", "2/3", 0.5], ["O", "6k", 0.3949, 0, 0.3065]], "relaxed_in": "r²SCAN", "starting_structure": "a calculated one from the Open Quantum Materials Database"}, "values": {"binding_energy_from_the_fermi_level_eV": 529.1, "binding_energy_shift_eV": -0.9, "initial_state_part_eV": -0.82, "screening_part_eV": -0.07, "counted_from": "the Fermi level", "reference_counted_from": "the Fermi level"}, "ground_state": {"method": "r²SCAN", "program": "our DFT code", "energy_above_hull_meV_per_atom": 21, "magnetic_order": "antiferromagnetic"}, "notes_on_the_results": {"notes": ["A magnetic oxide or halide that has no gap here may be a false metal, whose orbitals can rearrange throughout the supercell once the hole lowers the symmetry, and so make the hole too cheap. A cell of 18 atoms gives the same cost within 0.1 eV, which shows no sign of such a rearrangement. It doesn't tell whether the real crystal has a gap.", "The remaining notes are on the crystal's structure and ground state.", "Spin–orbit coupling takes the ground state's density of states at the Fermi level from 0.10 to 0.03 per eV per atom.", "The moments vanish in a run with spin–orbit coupling, so the magnetic order that is given may exist only without it."]}, "run_times": {"this_property": ["VASP, r²SCAN ground state with its core levels, 2 runs: 61 s (6 atoms, 1,408 k-points) and 16 min (18 atoms, 500 k-points, spin-polarised) on 16 vCPUs.", "VASP, r²SCAN ΔSCF core-level binding energy from a ground state and a core-hole run, 3 runs: from 7.6 min (18 atoms, 108 k-points, spin-polarised) to 38 min (54 atoms, 36 k-points, spin-polarised) on 16 vCPUs, summing to 60 min.", "Together these used 21 vCPU-hours.", "Its runs, timed or not, include those on its reference."]}}